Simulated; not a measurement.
{"formula": "K3Y3SnS8", "space_group": "R-3m", "property": "band gap", "method": {"name": "HSE06, without phonons or spin–orbit coupling, but for the values that name the coupling", "program": "dft", "known_error": "In our tests on 150 semiconductors to which it gave 1 to 4 eV, HSE06 missed the measured gap by 0.3 eV on average, and was up to about 1 eV too narrow in ionic ones."}, "notes": ["The change that spin–orbit coupling makes to the gap is from HSE06 made self-consistent with it."], "structure": {"cell": {"a": 7.899, "c": 22.209}, "sites": [["K", "9d", 0.5, 0, 0.5], ["Y", "9e", 0.5, 0, 0], ["Sn", "3a", 0, 0, 0], ["S", "6c", 0, 0, 0.2659], ["S", "18h", 0.1582, 0.8418, 0.0656]], "relaxed_in": "r²SCAN+rVV10", "starting_structure": "a calculated one from the Alexandria database"}, "values": {"band_gap_eV": 1.68, "gap_type": "direct", "valence_top_at": "Γ", "conduction_bottom_at": "Γ", "least_direct_gap_eV": 1.68, "band_gap_with_spin_orbit_eV": 1.64, "least_direct_gap_with_spin_orbit_eV": 1.64}, "ground_state": {"method": "r²SCAN+rVV10", "program": "dft", "energy_above_hull_meV_per_atom": 25, "band_gap_eV": 1.08, "band_gap_with_spin_orbit_eV": 1.05, "magnetic_order": "none"}, "run_times": {"this_property": ["HSE06 single point with band energies (15 atoms, 50 k-points, bands at 2 k-points): 62 s on 16 vCPUs (Intel Xeon).", "HSE06 single point (15 atoms, 16 k-points): 14 s on 16 vCPUs (Intel Xeon).", "HSE06+SOC single point (15 atoms, 16 k-points): 1.9 min on 16 vCPUs (Intel Xeon).", "Together these used 51 vCPU-minutes."]}}